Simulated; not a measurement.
{"formula": "Er3CoSi3", "space_group": "C2/m", "property": "relaxed structure and formation energy", "method": {"name": "r²SCAN", "program": "our DFT code", "known_error": "On magnetic metals in our tests, it missed measured formation enthalpies by 0.08 eV per atom and volumes by 2% on average. Its competing phases and elements may have used one too. Put on one zero, their energies agreed within 0.13 meV per atom in nine of ten, but about one magnetic run in fifty ended in another state."}, "notes": ["A learned potential took the relaxation's first steps, and DFT finished it. No distortion of lower symmetry was looked for, except any that an order of spins or orbitals brings, so the crystal may be unstable against one.", "The hull is built from a list of measured and predicted phases of these elements, in the same method. Most of those were relaxed by a learned potential and then loosely by DFT, which in a few left the potential's cell as it was.", "The states at the Fermi level are averaged over about 0.1 eV.", "A label such as Er1 counts that element's sites, in the structure's order.", "The formation energy is relative to hcp Er (taken without spin, though weak 5d moments would lower it by about 20 meV per atom), ferromagnetic fcc Co (lower in r²SCAN than its usual form) and diamond Si.", "Our list of phases has no other structure of this formula, so none was compared.", "Er is calculated as trivalent, with its 4f electrons held in the core, so their moment and levels are left out. Its PAW file is pslibrary's, regenerated with an added f projector that was set by agreement with VASP.", "Holding 4f in the core leaves false steps in formation energy from one lanthanide to the next. The energy above the hull mostly cancels these steps. r²SCAN puts the magnetic metals Cr, Fe and Co too low in energy beside many of their compounds, so one that has been made can seem unstable, most of all where that element is among its competing phases. In our tests, the formation energies of CoSb, Co₂P, Zr₂Co, HfCo₂, FeGe, FeSi and Cr₃Si lay about 0.1 to 0.2 eV per atom above measured ones, but those of Pt's alloys with Cr or Fe (CrPt₃, FePt, FePt₃ and Fe₃Pt) lay about as far below. A frozen 4f shell overstates the lanthanides' contraction. In our r²SCAN tests against measured cells, insulators' volumes were typically 2% too large with Pr or Nd and 1 to 2% too small with Dy to Tm, against 0.5% too large with Y, La or Lu.", "r²SCAN can give a metal moments that are too large, or that the real one lacks, and can choose the wrong order."], "values": {"formation_energy_eV_per_atom": -0.828, "energy_above_hull_meV_per_atom": 2, "band_gap_eV": 0.0, "states_at_fermi_level_per_eV_per_atom": 0.56, "unenhanced_sommerfeld_coefficient_mJ_per_K2_per_mol_of_atoms": 1.32, "density_g_per_cm3": 8.07, "volume_Å3_per_atom": 18.97, "magnetic_order_without_4f_moments": "antiferromagnetic", "kind_of_order_is_decided_in_this_method": true, "net_moment_without_4f_moments_μB_per_formula_unit": 0.0, "dimensions_of_bonding": 3, "is_polar": false, "nearest_neighbours_Å": {"Co–Si": 2.34, "Si–Si": 2.49, "Er–Si": 2.84}, "neighbours": {"Er1": "7 Si at 2.86 to 3.19 Å, 4 Co (1 at 2.89, 2 at 2.99 and 1 at 3.06 Å) and 4 Er (1 at 3.42, 2 at 3.54 and 1 at 3.56 Å)", "Er2": "7 Si at 2.91 to 3.04 Å and 4 Er (1 at 3.42, 1 at 3.46 and 2 at 3.57 Å)", "Er3": "6 Si at 2.84 to 3.09 Å, 2 Co at 3.23 Å and 6 Er at 3.42 to 3.57 Å", "Co": "4 Si (2 at 2.34, 1 at 2.38 and 1 at 2.45 Å), 6 Er at 2.89 to 3.23 Å and 2 Co at 3.09 Å", "Si1": "3 Co (2 at 2.34 and 1 at 2.38 Å), 1 Si at 2.71 Å and 6 Er at 2.84 to 3.19 Å", "Si2": "2 Si at 2.49 and 2.50 Å (105° apart) and 7 Er at 2.88 to 3.04 Å", "Si3": "1 Co at 2.45 Å, 1 Si at 2.49 Å (Co–Si–Si 117°) and 7 Er at 2.86 to 3.09 Å"}, "lowest_mixture_of_other_formulas": [{"formula": "ErSi", "space_group": "Pnma", "share_of_atoms": 0.571, "formation_energy_eV_per_atom": -0.902, "structure_is_from": "the Materials Project"}, {"formula": "ErCoSi", "space_group": "P4/nmm", "share_of_atoms": 0.429, "formation_energy_eV_per_atom": -0.733, "structure_is_by_analogy": true}], "energy_above_that_mixture_meV_per_atom": 2}, "structure": {"cell": {"a": 10.292, "b": 4.143, "c": 13.332, "beta": 110.88}, "sites": [["Er", "4i", 0.0277, 0, 0.3809], ["Er", "4i", 0.1008, 0, 0.9201], ["Er", "4i", 0.2481, 0, 0.2274], ["Co", "4i", 0.2519, 0, 0.5867], ["Si", "4i", 0.3591, 0, 0.4557], ["Si", "4i", 0.3858, 0, 0.9236], ["Si", "4i", 0.4463, 0, 0.759]], "relaxed_in": "r²SCAN", "before_relaxation": {"source": "a calculated one from the Materials Project", "space_group": "C2/m", "cell": {"a": 10.334, "b": 4.119, "c": 13.295, "beta": 111.12}, "sites": [["Er", "4i", 0.0253, 0, 0.3799], ["Er", "4i", 0.0998, 0, 0.9193], ["Er", "4i", 0.247, 0, 0.2285], ["Co", "4i", 0.252, 0, 0.5805], ["Si", "4i", 0.3602, 0, 0.4557], ["Si", "4i", 0.3835, 0, 0.9235], ["Si", "4i", 0.4464, 0, 0.7577]]}}, "notes_on_the_results": {"notes": ["The relaxed crystal is itself among the listed phases, one from the Materials Project, and the Materials Project or the COD lists a sample in its space group."]}, "run_times": {"relaxation_and_ground_state": ["The learned potential PET-OMat, first guess at the structure, which DFT may not use (14 atoms): 7 s on 4 vCPUs (Intel Xeon).", "Our DFT code, r²SCAN single point (14 atoms, 36 k-points, spin-polarised): 44 s on 4 vCPUs (AMD EPYC).", "Our DFT code, r²SCAN relaxation, 2 runs (spin-polarised): 30 s (14 atoms, 144 k-points, 6 steps) and 51 s (28 atoms, 72 k-points, 5 steps) on 16 vCPUs (AMD EPYC).", "Our DFT code, r²SCAN single point (14 atoms, 144 k-points, light settings): 17 s on 4 vCPUs (AMD EPYC).", "Our DFT code, r²SCAN single point, 16 runs (spin-polarised): from 12 s (14 atoms, 144 k-points, light settings) to 2.0 min (28 atoms, 200 k-points) on 16 vCPUs (AMD EPYC), summing to 10 min.", "Our DFT code, r²SCAN single point with band energies (28 atoms, 200 k-points, bands at 143 k-points, spin-polarised): 1.7 min on 16 vCPUs (AMD EPYC).", "Together these used 3.6 vCPU-hours."]}}